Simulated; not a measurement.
{"formula": "Sc2SbTe", "space_group": "R3m", "property": "electric field gradients and quadrupole couplings", "method": {"name": "r²SCAN+rVV10", "program": "dft", "known_error": "In our tests on 74 crystals, 83 quadrupole couplings of various elements lay typically 10% from the measured ones, and within 25% four times in five, though small ones can be far off."}, "notes": ["The gradients are for atoms at rest. Vzz is the tensor's principal value of largest size. A coupling is the size of eQVzz/h, for the isotope's tabulated quadrupole moment Q (Stone, IAEA, INDC(NDS)-0833, 2021). A site's number counts its element's sites in the structure's order.", "Spin–orbit coupling is left out, which can move the gradients at and beside Sb and Te. In our tests it moved some heavy elements' by next to nothing, and Bi's in Bi₂Se₃ by over half."], "caution": "Some of these results are doubtful; see the notes after them.", "values": {"sites": {"Sc1": {"Vzz_1e21_V_per_m2": -1.08, "asymmetry": 0.0, "isotope": "45Sc", "quadrupole_coupling_size_MHz": 5.75, "highest_NQR_line_MHz": 1.23}, "Sc2": {"Vzz_1e21_V_per_m2": -0.08, "asymmetry": 0.0, "isotope": "45Sc", "quadrupole_coupling_size_MHz": 0.403, "highest_NQR_line_MHz": 0.086}, "Sb": {"Vzz_1e21_V_per_m2": 2.29, "asymmetry": 0.0, "Vzz_axis": "along c", "isotope": "121Sb", "quadrupole_coupling_size_MHz": 30.1, "highest_NQR_line_MHz": 9.02}, "Te": {"Vzz_1e21_V_per_m2": 1.89, "asymmetry": 0.0}}}, "structure": {"cell": {"a": 4.067, "c": 21.313}, "sites": [["Sc", "3a", 0, 0, 0], ["Sc", "3a", 0, 0, 0.1775], ["Sb", "3a", 0, 0, 0.5866], ["Te", "3a", 0, 0, 0.7569]], "relaxed_in": "r²SCAN+rVV10", "starting_structure": "a calculated one from the Alexandria database"}, "ground_state": {"method": "r²SCAN+rVV10", "program": "dft", "energy_above_hull_meV_per_atom": 92, "magnetic_order": "none"}, "notes_on_the_results": {"notes": ["By Löwdin's projections, Sb's p orbital along the axis of Vzz holds 1.35 electrons, and the two across it 1.37 each on average. These counts move charge from anions to cations, so they compare only between sites with like neighbours, and to about 0.03 electron. In our tests an imbalance of under 0.2 electron followed the gradient poorly.", "At Sc1, Sc2 and Te, a coarser mesh of k-points may change the gradient by up to a quarter, or by 0.04 × 10²¹ V/m² where it is small.", "The remaining notes are on the crystal's structure and ground state.", "The crystal lies 92 meV per atom above another structure of this formula, one built by analogy with a form of Sc₂CTe, in space group P6_3/mmc."]}, "run_times": {"this_property": ["r²SCAN+rVV10 single point with electric field gradients, 2 runs (4 atoms): 16 s (4,000 k-points) and 34 s (10,976 k-points) on 16 vCPUs (AMD EPYC).", "r²SCAN+rVV10 single point (4 atoms, 2,048 k-points): 35 s on 4 vCPUs (AMD EPYC).", "Together these used 16 vCPU-minutes."]}}